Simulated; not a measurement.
{"formula": "Zr3SnO", "space_group": "Cmcm", "property": "orbital make-up of the electronic states", "method": {"name": "r²SCAN, with Löwdin's projections of the states", "program": "our DFT code", "known_error": "In our tests on 61 crystals, our DFT code and VASP agreed within 0.05 eV on a centre and 1 point on a share nine times in ten, but another choice of orbitals often changes a share by 10 to 60% of itself, and typically moves a centre by 0.1 eV, or by 0.3 for an early metal's d and 0.7 for a metal's p."}, "notes": ["Our DFT code projects the states on free atoms' orbitals, made orthogonal by Löwdin's method, and our own script averages over energy, so counts and shares are approximate.", "A shell's centre is the mean energy of the middle 80% of its filled states, over all its element's atoms, and its marks are the means around their 10% and 90% points. Its count includes its share of the bonds, so a formally empty shell has one too.", "What a shell has below the lowest energy that is counted, as in the 2s bands of N, O and F, is left out, so its count can be short.", "Energies are from the Fermi level, and states are counted down to −12 eV, or −17 for Sn 5s. A shell may have gaps between its marks, so its centre is a mean and needn't be a level. Weight in a distant band can pull a mark far out, and the centre too.", "Densities of states are of both spins, and are converged to about 5%, except beside narrow peaks and in dips. Those at the Fermi level are averaged over about 0.1 eV, so beside a steep edge they take in its tail.", "The rest of the states lies in shells that aren't named, such as most elements' outer s, or in no orbital, as between the atoms. Most metals' empty p shells aren't projected on, so their neighbours' counts and shares take in part of that weight.", "These states are calculated without spin–orbit coupling, which would split Sn 5p."], "values": {"filled_shells": {"Zr 4d": {"electrons_per_atom": 3.0, "centre_eV": -2.2, "lower_mark_eV": -6.7, "upper_mark_eV": -0.4}, "Sn 5s": {"electrons_per_atom": 1.3, "centre_eV": -8.31, "lower_mark_eV": -9.3, "upper_mark_eV": -5.8}, "Sn 5p": {"electrons_per_atom": 3.0, "centre_eV": -3.1, "lower_mark_eV": -4.6, "upper_mark_eV": -1.3}, "O 2p": {"electrons_per_atom": 4.8, "centre_eV": -7.07, "lower_mark_eV": -7.6, "upper_mark_eV": -6.0}}, "states_at_the_fermi_level_per_eV_per_atom": 0.56, "mean_states_per_eV_per_atom_in_ranges_from_the_fermi_level": {"−1.5 to 0 eV": 0.61, "−0.3 to 0 eV": 0.5, "0 to 0.3 eV": 0.6, "0 to 1.5 eV": 0.64}, "shares_at_the_fermi_level_percent": {"Zr 4d": 84, "Sn 5p": 6, "O 2p": 3, "Sn 5s": 1, "the rest": 6}, "states_at_the_fermi_level_per_eV_per_atom_of_its_element": {"Zr 4d": 0.79, "Sn 5s": 0.014, "Sn 5p": 0.16, "O 2p": 0.091}}, "structure": {"cell": {"a": 3.552, "b": 11.428, "c": 8.974}, "sites": [["Zr", "4c", 0, 0.0434, 0.25], ["Zr", "8f", 0, 0.3706, 0.0428], ["Sn", "4c", 0, 0.7483, 0.25], ["O", "4a", 0, 0, 0]], "relaxed_in": "r²SCAN", "starting_structure": "a calculated one from the Alexandria database"}, "ground_state": {"method": "r²SCAN", "program": "our DFT code", "energy_above_hull_meV_per_atom": 98, "magnetic_order": "none"}, "notes_on_the_results": {"notes": ["Within 1.5 eV of the Fermi level the density of states, per eV and atom and averaged over about 0.1 eV, is highest (0.84) at +0.40 eV. Within 1.5 eV of the Fermi level it is lowest (0.44) at +0.65 eV."]}, "run_times": {"this_property": ["Our DFT code, r²SCAN single point with density of states (10 atoms, 484 k-points, 2,888-point k-mesh for the density of states): 42 s on 16 vCPUs (AMD EPYC)."]}}